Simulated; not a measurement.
{"material": "I4/mmm TiH₂(101) on P6₃/mmc PtSb(10-10)", "family": "joints between two conductors", "design": {"substrate": "PtSb", "film": "TiH2", "fit": 1}, "method": "One abrupt interface between two stoichiometric slabs in vacuum, at 0 K, with the film strained to the substrate. Indices are on the axes of each space group's standard setting. Each crystal was relaxed beforehand in r²SCAN+rVV10 in VASP. The learned potential PET-MAD ranked its faces and endings, and with D3 chose the arrangement, and but for magnetic metals and some other magnets set the film's thinning and inner displacements and each slab's far face, which DFT holds as they are. r²SCAN+rVV10 in our DFT code (PAW, 480 eV, dipole correction) relaxed up to 6 Å on each side of the interface, and the same atoms of each slab alone, for up to three pairs of endings. The values are those of the pair with the highest work of separation less the cost of its two cuts, which is the potential's less what the bare slabs gain in DFT.", "check_against_measurements": {"summary": "The works were compared with published values for 30 pairs. The 6 pairs of solid elements, whose values rest on estimated surface energies, were 0.27 J/m² off (root mean square), but the 24 of a metal on a carbide, nitride or boride, mostly measured as liquid drops and then raised by 28% (the median by which the solid metals' calculated surface energies exceed their liquids' measured surface tensions), were 1.3 J/m² too high on average, and their differences hardly beat predicting none (1.15 against 1.26 J/m²). The work functions of 41 faces, nearly all of elements, were 0.31 eV off, and 0.11 eV too low on average. Works between other compounds, and the distance, are unchecked. About a fifth of the library was added after this comparison: most of its magnets, ordered alloys and semimetals, every crystal of over 24 atoms, and those with Pr, Nd or a noble gas.", "properties": {"work of separation": {"bar": "missed, with an error in a change of 1.18 J/m², against a bar of 0.45 and 1.44 for predicting no change", "least_change_taken_as_resolved": "1.45 J/m²"}, "contact potential": {"bar": "missed, with an error in a change of 0.41 eV, against a bar of 0.30 and 0.82 for predicting no change", "least_change_taken_as_resolved": "0.45 eV"}}}, "warnings": ["Nothing tests how far the two crystals would react in time, or whether this interface could be grown. Other faces, endings or oxygen contents can give very different values."], "substrate": {"formula": "PtSb", "space_group": "P6_3/mmc", "lattice_lengths_A": [4.16, 4.16, 5.52], "face": "(10-10)", "cells_in_the_ending": 1, "outer_planes_before_relaxing": "Sb, Pt₂ at 1.2 Å, Sb at 2.4 Å", "on_the_relaxed_bare_face": "each element's outermost atom lies at a depth of 0.0 Å for Sb and 1.2 Å for Pt", "bare_work_function_eV": 4.64}, "film": {"formula": "TiH2", "space_group": "I4/mmm", "lattice_lengths_A": [3.194, 3.194, 4.168], "face": "(101)", "cells_in_the_ending": 1, "outer_planes_before_relaxing": "H, Ti at 0.6 Å, H at 1.3 Å, H at 2.5 Å", "on_the_relaxed_bare_face": "each element's outermost atom lies at a depth of 0.0 Å for H and 0.8 Å for Ti", "note": "The lattice lengths are the unstrained crystal's, and the bare levels the strained film's.", "bare_work_function_eV": 4.15}, "fit": "11 cells of TiH₂(101) on 4 of PtSb(10-10), with [1-5-1] along [1-210], in 91.9 Å² and 196 atoms; the film is strained by +1.2% and −1.6% in the plane and +0.1% along its normal", "values": {"work_of_separation_J_per_m2": 1.04, "shortest_distance_across_A": 2.38, "contact_potential_eV": -0.48}, "standard_errors": {}, "definitions": {"work_of_separation_J_per_m2": "The energy to part the interface into two relaxed slabs, with the film still strained.", "shortest_distance_across_A": "The shortest distance between an atom of the substrate and one of the film.", "contact_potential_eV": "The film's work function less the substrate's, on the bare faces that join."}, "search": ["the learned potential PET-MAD, with D3's dispersion, relaxed 32 placings, and has a work of separation of 1.18 J/m² for this one", "PtSb ends, before relaxing and in one cell of its face, in Sb, Pt₂ at 1.2 Å, Sb at 2.4 Å", "TiH₂ ends, before relaxing and in one cell of its face, in H, Ti at 0.6 Å, H at 1.3 Å, H at 2.5 Å"], "other_endings": [], "bonding": "shortest distance across 2.38 Å (H–Sb, the film's atom first); contacts within 1.17 times their covalent radii and 0.7 Å of both atoms' shortest: Ti–Sb 6.5 per nm² at 2.68–3.02 Å, Ti–Pt 3.3 per nm² at 2.77–2.88 Å", "structure": {"cell_A": [[8.32, 0.0, 0.0], [0.0, 11.041, 0.0], [0.0, 0.0, 38.4]], "symbols": "Sb Pt Pt Sb Sb Pt Pt Sb Sb Pt Pt Sb Sb Pt Pt Sb Sb Pt Pt Sb Sb Pt Pt Sb Sb Pt Pt Sb Sb Pt Pt Sb Sb Pt Pt Sb Sb Pt Pt Sb Sb Pt Pt Sb Sb Pt Pt Sb Sb Pt Pt Sb Sb Pt Pt Sb Sb Pt Pt Sb Sb Pt Pt Sb H Ti H H Ti H H Ti H H Ti H H Ti H H Ti H H Ti H H Ti H H Ti H H Ti H H Ti H H Ti H H Ti H H Ti H H Ti H H Ti H H Ti H H Ti H H Ti H H Ti H H Ti H H Ti H H Ti H H Ti H H Ti H H Ti H H Ti H H Ti H H Ti H H Ti H H Ti H H Ti H H Ti H H Ti H H Ti H H Ti H H Ti H H Ti H H Ti H H Ti H H Ti H H Ti H H Ti H H Ti H", "substrate_atoms": 64, "positions_from_the_learned_potential_A": [[0.0, 1.38, 7.41], [2.07, 0.01, 8.62], [2.08, 2.75, 8.62], [4.16, 4.14, 9.67], [2.08, 1.38, 10.95], [4.16, 11.04, 12.11], [4.16, 2.76, 12.11], [2.08, 4.14, 13.3], [0.0, 1.38, 14.5], [2.1, 0.0, 15.64], [2.07, 2.77, 15.66], [4.16, 4.21, 16.84], [2.12, 1.39, 18.03], [0.08, 0.03, 19.08], [8.3, 2.71, 19.16], [2.07, 4.08, 20.14], [0.0, 6.9, 7.41], [2.07, 5.53, 8.62], [2.08, 8.27, 8.62], [4.16, 9.66, 9.67], [2.08, 6.9, 10.95], [4.16, 5.52, 12.11], [4.16, 8.28, 12.11], [2.08, 9.66, 13.3], [0.0, 6.9, 14.5], [2.06, 5.53, 15.69], [2.11, 8.28, 15.78], [4.17, 9.69, 16.87], [2.07, 6.9, 18.16], [8.29, 5.5, 19.17], [0.03, 8.25, 19.36], [2.1, 9.75, 20.24], [4.16, 1.38, 7.41], [6.23, 0.01, 8.62], [6.24, 2.75, 8.62], [8.32, 4.14, 9.67], [6.24, 1.38, 10.95], [8.32, 11.04, 12.11], [8.32, 2.76, 12.11], [6.24, 4.14, 13.3], [4.16, 1.38, 14.5], [6.23, 11.03, 15.63], [6.23, 2.76, 15.68], [8.31, 4.16, 16.83], [6.25, 1.31, 18.04], [4.24, 10.95, 19.2], [4.18, 2.7, 19.06], [6.2, 4.02, 20.18], [4.16, 6.9, 7.41], [6.23, 5.53, 8.62], [6.24, 8.27, 8.62], [8.32, 9.66, 9.67], [6.24, 6.9, 10.95], [8.32, 5.52, 12.11], [8.32, 8.28, 12.11], [6.24, 9.66, 13.3], [4.16, 6.9, 14.5], [6.25, 5.53, 15.68], [6.22, 8.26, 15.8], [0.0, 9.62, 16.85], [6.21, 6.96, 18.24], [4.08, 5.59, 19.24], [4.35, 8.09, 20.38], [6.37, 9.81, 20.34], [2.91, 1.71, 30.99], [2.41, 3.4, 30.2], [3.42, 0.1, 29.61], [2.39, 3.47, 28.36], [3.41, 0.17, 27.7], [2.9, 1.89, 27.08], [3.38, 0.24, 25.81], [2.91, 1.95, 25.18], [2.4, 3.68, 24.65], [2.91, 1.95, 23.28], [4.64, 1.7, 22.5], [3.38, 0.43, 21.97], [0.64, 3.72, 30.99], [0.14, 5.41, 30.2], [1.15, 2.11, 29.61], [0.13, 5.47, 28.36], [1.14, 2.18, 27.7], [0.64, 3.9, 27.08], [1.14, 2.26, 25.81], [0.62, 3.98, 25.21], [0.14, 5.68, 24.53], [0.63, 4.01, 23.32], [2.41, 3.68, 22.77], [1.18, 2.38, 22.03], [2.15, 9.74, 30.99], [1.65, 0.39, 30.2], [2.66, 8.13, 29.61], [1.64, 0.46, 28.36], [2.65, 8.2, 27.7], [2.15, 9.92, 27.08], [2.65, 8.28, 25.81], [2.14, 9.99, 25.18], [1.65, 0.66, 24.5], [2.12, 10.01, 23.31], [3.86, 9.73, 22.54], [2.61, 8.35, 22.28], [8.2, 0.71, 30.99], [7.7, 2.4, 30.2], [0.39, 10.14, 29.61], [7.69, 2.46, 28.36], [0.38, 10.21, 27.7], [8.2, 0.88, 27.08], [0.37, 10.28, 25.81], [8.2, 0.98, 25.2], [7.69, 2.69, 24.5], [8.21, 1.03, 23.31], [1.61, 0.66, 22.58], [0.29, 10.42, 22.14], [5.93, 2.72, 30.99], [5.43, 4.4, 30.2], [6.44, 1.1, 29.61], [5.42, 4.47, 28.36], [6.43, 1.17, 27.7], [5.93, 2.89, 27.08], [6.42, 1.24, 25.81], [5.92, 2.95, 25.18], [5.45, 4.67, 24.61], [5.93, 2.94, 23.28], [7.71, 2.68, 22.58], [6.46, 1.36, 21.92], [1.4, 6.73, 30.99], [0.89, 8.42, 30.2], [1.91, 5.12, 29.61], [0.88, 8.48, 28.36], [1.89, 5.19, 27.7], [1.39, 6.91, 27.08], [1.89, 5.27, 25.81], [1.41, 6.98, 25.18], [0.9, 8.69, 24.53], [1.44, 7.0, 23.28], [3.26, 6.68, 22.52], [1.95, 5.4, 22.15], [7.45, 8.74, 30.99], [6.94, 10.43, 30.2], [7.96, 7.13, 29.61], [6.93, 10.49, 28.36], [7.94, 7.2, 27.7], [7.44, 8.91, 27.08], [7.96, 7.26, 25.81], [7.44, 8.97, 25.2], [6.91, 10.68, 24.65], [7.43, 8.99, 23.31], [0.84, 8.67, 22.63], [7.97, 7.39, 21.91], [5.18, 10.75, 30.99], [4.67, 1.39, 30.2], [5.69, 9.13, 29.61], [4.66, 1.46, 28.36], [5.67, 9.2, 27.7], [5.17, 10.92, 27.08], [5.66, 9.28, 25.8], [5.13, 11.01, 25.19], [4.66, 1.68, 24.45], [5.09, 0.07, 23.27], [6.92, 10.78, 22.79], [5.65, 9.43, 22.74], [6.69, 5.73, 30.99], [6.19, 7.41, 30.2], [7.2, 4.11, 29.61], [6.18, 7.48, 28.36], [7.19, 4.18, 27.7], [6.69, 5.9, 27.08], [7.16, 4.26, 25.81], [6.69, 6.0, 25.19], [6.18, 7.7, 24.47], [6.72, 6.06, 23.29], [0.18, 5.75, 22.64], [7.27, 4.44, 22.31], [4.42, 7.73, 30.99], [3.92, 9.42, 30.2], [4.93, 6.12, 29.61], [3.91, 9.49, 28.36], [4.92, 6.19, 27.7], [4.42, 7.91, 27.08], [4.92, 6.29, 25.81], [4.41, 7.99, 25.17], [3.9, 9.69, 24.48], [4.41, 7.99, 23.28], [6.18, 7.71, 22.52], [5.02, 6.32, 21.95], [3.67, 4.72, 30.99], [3.16, 6.41, 30.2], [4.18, 3.11, 29.61], [3.15, 6.48, 28.36], [4.16, 3.18, 27.7], [3.66, 4.9, 27.08], [4.16, 3.26, 25.81], [3.67, 5.0, 25.21], [3.17, 6.69, 24.47], [3.67, 5.01, 23.32], [5.45, 4.71, 22.73], [4.14, 3.45, 22.1]], "relaxed_positions_A": [[0.0, 1.38, 7.41], [2.07, 0.01, 8.62], [2.08, 2.75, 8.62], [4.16, 4.14, 9.67], [2.08, 1.38, 10.95], [4.16, 11.04, 12.11], [4.16, 2.76, 12.11], [2.08, 4.14, 13.3], [0.0, 1.38, 14.5], [2.11, -0.01, 15.67], [2.09, 2.75, 15.68], [4.16, 4.2, 16.83], [2.11, 1.37, 18.07], [0.09, 0.04, 19.16], [8.26, 2.72, 19.19], [2.03, 4.1, 20.14], [0.0, 6.9, 7.41], [2.07, 5.53, 8.62], [2.08, 8.27, 8.62], [4.16, 9.66, 9.67], [2.08, 6.9, 10.95], [4.16, 5.52, 12.11], [4.16, 8.28, 12.11], [2.08, 9.66, 13.3], [0.0, 6.9, 14.5], [2.04, 5.52, 15.7], [2.1, 8.27, 15.74], [4.16, 9.65, 16.88], [2.04, 6.9, 18.13], [8.26, 5.51, 19.13], [0.0, 8.27, 19.31], [2.1, 9.65, 20.26], [4.16, 1.38, 7.41], [6.23, 0.01, 8.62], [6.24, 2.75, 8.62], [8.32, 4.14, 9.67], [6.24, 1.38, 10.95], [8.32, 11.04, 12.11], [8.32, 2.76, 12.11], [6.24, 4.14, 13.3], [4.16, 1.38, 14.5], [6.22, 11.01, 15.64], [6.23, 2.73, 15.72], [8.3, 4.12, 16.82], [6.22, 1.28, 18.07], [4.2, 10.91, 19.19], [4.17, 2.7, 19.07], [6.18, 4.02, 20.22], [4.16, 6.9, 7.41], [6.23, 5.53, 8.62], [6.24, 8.27, 8.62], [8.32, 9.66, 9.67], [6.24, 6.9, 10.95], [8.32, 5.52, 12.11], [8.32, 8.28, 12.11], [6.24, 9.66, 13.3], [4.16, 6.9, 14.5], [6.26, 5.52, 15.66], [6.22, 8.24, 15.8], [-0.0, 9.63, 16.87], [6.17, 6.96, 18.24], [4.05, 5.59, 19.2], [4.36, 8.04, 20.4], [6.35, 9.78, 20.4], [2.94, 1.68, 31.08], [2.43, 3.36, 30.29], [3.45, 0.06, 29.7], [2.42, 3.43, 28.45], [3.43, 0.13, 27.79], [2.93, 1.85, 27.17], [3.39, 0.24, 25.88], [2.92, 1.95, 25.24], [2.43, 3.67, 24.66], [2.91, 1.98, 23.31], [4.66, 1.74, 22.61], [3.41, 0.47, 21.99], [0.67, 3.68, 31.08], [0.16, 5.37, 30.29], [1.18, 2.07, 29.7], [0.15, 5.44, 28.45], [1.16, 2.14, 27.79], [0.66, 3.86, 27.17], [1.15, 2.24, 25.88], [0.64, 3.97, 25.26], [0.16, 5.68, 24.61], [0.65, 4.02, 23.34], [2.42, 3.72, 22.76], [1.2, 2.38, 22.05], [2.18, 9.71, 31.08], [1.68, 0.35, 30.29], [2.69, 8.09, 29.7], [1.66, 0.42, 28.45], [2.68, 8.16, 27.79], [2.17, 9.88, 27.17], [2.67, 8.28, 25.87], [2.15, 9.99, 25.24], [1.66, 0.66, 24.56], [2.14, 10.02, 23.34], [3.89, 9.77, 22.56], [2.6, 8.38, 22.33], [8.23, 0.67, 31.08], [7.73, 2.36, 30.29], [0.42, 10.1, 29.7], [7.72, 2.43, 28.45], [0.41, 10.17, 27.79], [8.23, 0.85, 27.17], [0.39, 10.28, 25.88], [8.21, 0.97, 25.25], [7.72, 2.68, 24.57], [8.23, 1.04, 23.34], [1.63, 0.67, 22.64], [0.31, 10.45, 22.14], [5.96, 2.68, 31.08], [5.46, 4.37, 30.29], [6.47, 1.07, 29.7], [5.45, 4.43, 28.45], [6.46, 1.14, 27.79], [5.96, 2.86, 27.17], [6.44, 1.23, 25.89], [5.95, 2.95, 25.25], [5.46, 4.67, 24.65], [5.96, 2.98, 23.33], [7.74, 2.7, 22.63], [6.47, 1.41, 21.95], [1.42, 6.69, 31.08], [0.92, 8.38, 30.29], [1.93, 5.08, 29.7], [0.91, 8.45, 28.45], [1.92, 5.15, 27.79], [1.42, 6.87, 27.17], [1.9, 5.26, 25.89], [1.42, 6.99, 25.24], [0.91, 8.69, 24.59], [1.45, 7.04, 23.31], [3.25, 6.72, 22.57], [1.95, 5.45, 22.16], [7.47, 8.7, 31.08], [6.97, 10.39, 30.29], [7.98, 7.09, 29.7], [6.96, 10.46, 28.45], [7.97, 7.16, 27.79], [7.47, 8.88, 27.17], [7.97, 7.27, 25.88], [7.45, 8.98, 25.26], [6.93, 10.69, 24.67], [7.43, 9.03, 23.34], [0.84, 8.71, 22.66], [7.96, 7.39, 21.97], [5.2, 10.71, 31.08], [4.7, 1.36, 30.29], [5.71, 9.1, 29.7], [4.69, 1.42, 28.45], [5.7, 9.17, 27.79], [5.2, 10.89, 27.17], [5.67, 9.28, 25.87], [5.14, 11.02, 25.26], [4.68, 1.67, 24.55], [5.11, 0.06, 23.31], [6.93, 10.84, 22.8], [5.67, 9.46, 22.75], [6.72, 5.69, 31.08], [6.21, 7.38, 30.29], [7.23, 4.08, 29.7], [6.2, 7.45, 28.45], [7.21, 4.15, 27.79], [6.71, 5.87, 27.17], [7.19, 4.26, 25.88], [6.7, 6.0, 25.27], [6.19, 7.71, 24.56], [6.72, 6.06, 23.34], [0.19, 5.77, 22.73], [7.29, 4.46, 22.27], [4.45, 7.7, 31.08], [3.94, 9.39, 30.29], [4.96, 6.09, 29.7], [3.93, 9.45, 28.45], [4.94, 6.16, 27.79], [4.44, 7.87, 27.17], [4.93, 6.28, 25.88], [4.42, 7.99, 25.23], [3.92, 9.69, 24.54], [4.41, 8.03, 23.33], [6.18, 7.73, 22.61], [5.04, 6.34, 21.99], [3.69, 4.69, 31.08], [3.19, 6.38, 30.29], [4.2, 3.08, 29.7], [3.18, 6.44, 28.45], [4.19, 3.14, 27.79], [3.69, 4.86, 27.17], [4.18, 3.25, 25.88], [3.68, 4.99, 25.27], [3.18, 6.69, 24.55], [3.7, 5.04, 23.34], [5.49, 4.72, 22.76], [4.17, 3.47, 22.09]], "largest_force_eV_per_A": 0.04}, "run_times": ["structure search with the learned potential PET-MAD and D3 (196 atoms): 315 s on 16 vCPUs (AMD EPYC).", "r²SCAN+rVV10 relaxation of a slab in our DFT code, 3 runs (64 to 196 atoms): 67 to 306 s each on 16 vCPUs (AMD EPYC).", "r²SCAN+rVV10 single point of a slab in our DFT code, 3 runs (64 to 196 atoms): 61 to 530 s each on 16 vCPUs (AMD EPYC, Intel Xeon)."]}